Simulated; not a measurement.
{"formula": "K3SbS4", "space_group": "I-43m", "property": "band gap", "method": {"name": "HSE06, without phonons or spin–orbit coupling, but for the values that name the coupling", "program": "dft", "known_error": "In our tests on 150 semiconductors to which it gave 1 to 4 eV, HSE06 missed the measured gap by 0.3 eV on average, and was up to about 1 eV too narrow in ionic ones."}, "notes": ["The change that spin–orbit coupling makes to the gap is from HSE06 made self-consistent with it.", "The remaining notes are on the crystal's structure and ground state.", "A real form can lie above another if it is made at high pressure or temperature. DFT can also misrank two forms, as r²SCAN puts rutile above anatase, and hcp Co above bcc."], "values": {"band_gap_eV": 3.37, "gap_type": "indirect", "valence_top_at": "H", "conduction_bottom_at": "Γ", "least_direct_gap_eV": 3.44, "least_direct_gap_at": "H", "band_gap_with_spin_orbit_eV": 3.36, "least_direct_gap_with_spin_orbit_eV": 3.44}, "structure": {"cell": {"a": 7.654}, "sites": [["K", "6b", 0, 0.5, 0.5], ["Sb", "2a", 0, 0, 0], ["S", "8c", 0.1779, 0.1779, 0.1779]], "relaxed_in": "r²SCAN+rVV10", "starting_structure": "a calculated one from the Materials Project"}, "ground_state": {"method": "r²SCAN+rVV10", "program": "dft", "energy_above_hull_meV_per_atom": 6, "band_gap_eV": 2.63, "band_gap_with_spin_orbit_eV": 2.62, "magnetic_order": "none"}, "notes_on_the_results": {"notes": ["The remaining notes are on the crystal's structure and ground state.", "The crystal lies 6 meV per atom above another structure of this formula, a measured one (COD 8103946) in space group Cmc2_1."]}, "run_times": {"this_property": ["HSE06 single point (8 atoms, 4×4×4 k-mesh): 14 s on 16 vCPUs (AMD EPYC).", "HSE06 single point with band energies (8 atoms, 3×3×3 k-mesh, bands at 1 k-point): 13 s on 16 vCPUs (AMD EPYC).", "HSE06+SOC single point with band energies (8 atoms, 3×3×3 k-mesh, bands at 1 k-point): 61 s on 16 vCPUs (AMD EPYC).", "Together these used 23 vCPU-minutes."]}}